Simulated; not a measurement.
{"formula": "Co4Ga3Al", "space_group": "P4/mmm", "property": "shifts of the vibrations at Γ with pressure", "method": {"name": "harmonic modes at Γ, from force constants by displacements in r²SCAN, in cells with 2% less and more volume, with the shape and atoms relaxed, in the same magnetic order", "program": "The DFT code, with our own scripts for the modes and their slopes", "known_error": "In our only test on a metal, Sb, the slope was nearly twice the measured one, while in 14 insulators without moments, half of 62 measured slopes, all under 10 cm⁻¹ per GPa, were met within 0.4."}, "notes": ["A Grüneisen parameter is −d ln ν/d ln V, and a slope is that times the frequency over the bulk modulus, both at zero pressure and 0 K.", "In our tests, two codes' Grüneisen parameters differed by up to 0.15 for lines above 170 cm⁻¹, and mostly by up to 0.4 for those from 90 to 150, and none under 90 was compared. For a line near 90 cm⁻¹ that pressure softens fast, they were −5.9 and −4.4.", "In our tests on 20 non-magnetic metals in r²SCAN, 1.5 times the k-points along each axis changed the highest line's Grüneisen parameter by 3% or less in 18, and by 10 and 14% in the other two.", "The k-points can move a metal's low modes far: in our tests a denser mesh raised one by half in one metal, and made a large imaginary one real in another.", "The remaining notes are on the crystal's structure and ground state.", "r²SCAN can give a metal moments that are too large, or that the real one lacks, and can choose the wrong order."], "caution": "Some of these results are doubtful; see the notes after them.", "structure": {"cell": {"a": 2.872, "c": 11.195}, "sites": [["Co", "2g", 0, 0, 0.1257], ["Co", "2g", 0, 0, 0.3747], ["Ga", "1c", 0.5, 0.5, 0], ["Ga", "2h", 0.5, 0.5, 0.2513], ["Al", "1d", 0.5, 0.5, 0.5]], "relaxed_in": "r²SCAN", "starting_structure": "a calculated one from the Alexandria database"}, "values": {"highest_mode_slope_cm-1_per_GPa": 3.4, "highest_mode_gruneisen_parameter": 1.65, "least_gruneisen_parameter_of_modes_from_50_cm-1": 1.6, "modes": [{"frequency_cm-1": 106, "symmetry": "Eg", "allowed_in": "Raman", "gruneisen_parameter": 1.8, "slope_cm-1_per_GPa": 1.0, "kinetic_energy_and_motion": "Ga 55%, Co 45%"}, {"frequency_cm-1": 113, "symmetry": "Eu", "allowed_in": "infrared", "gruneisen_parameter": 1.9, "slope_cm-1_per_GPa": 1.2, "kinetic_energy_and_motion": "Co 56%, Ga 35%"}, {"frequency_cm-1": 162, "symmetry": "A1g", "allowed_in": "Raman", "gruneisen_parameter": 1.6, "slope_cm-1_per_GPa": 1.4, "kinetic_energy_and_motion": "Ga 53%, Co 47%"}, {"frequency_cm-1": 173, "symmetry": "A2u", "allowed_in": "infrared", "gruneisen_parameter": 1.68, "slope_cm-1_per_GPa": 1.6, "kinetic_energy_and_motion": "Co 63%, Ga 30%"}, {"frequency_cm-1": 187, "symmetry": "Eg", "allowed_in": "Raman", "gruneisen_parameter": 2.24, "slope_cm-1_per_GPa": 2.3, "kinetic_energy_and_motion": "Co 97%"}, {"frequency_cm-1": 193, "symmetry": "Eu", "allowed_in": "infrared", "gruneisen_parameter": 1.88, "slope_cm-1_per_GPa": 2.0, "kinetic_energy_and_motion": "Ga 73%, Co 19%"}, {"frequency_cm-1": 234, "symmetry": "Eg", "allowed_in": "Raman", "gruneisen_parameter": 2.02, "slope_cm-1_per_GPa": 2.5, "kinetic_energy_and_motion": "Co 58%, Ga 42%"}, {"frequency_cm-1": 238, "symmetry": "Eu", "allowed_in": "infrared", "gruneisen_parameter": 2.13, "slope_cm-1_per_GPa": 2.7, "kinetic_energy_and_motion": "Co 51%, Ga 47%"}, {"frequency_cm-1": 248, "symmetry": "A2u", "allowed_in": "infrared", "gruneisen_parameter": 2.05, "slope_cm-1_per_GPa": 2.7, "kinetic_energy_and_motion": "Ga 51%, Co 48%"}, {"frequency_cm-1": 251, "symmetry": "A1g", "allowed_in": "Raman", "gruneisen_parameter": 1.91, "slope_cm-1_per_GPa": 2.6, "kinetic_energy_and_motion": "Co 97%"}, {"frequency_cm-1": 259, "symmetry": "A2u", "allowed_in": "infrared", "gruneisen_parameter": 1.74, "slope_cm-1_per_GPa": 2.4, "kinetic_energy_and_motion": "Ga 71%, Co 28%"}, {"frequency_cm-1": 270, "symmetry": "A1g", "allowed_in": "Raman", "gruneisen_parameter": 1.89, "slope_cm-1_per_GPa": 2.8, "kinetic_energy_and_motion": "Co 56%, Ga 44%"}, {"frequency_cm-1": 317, "symmetry": "Eu", "allowed_in": "infrared", "gruneisen_parameter": 1.78, "slope_cm-1_per_GPa": 3.0, "kinetic_energy_and_motion": "Al 75%, Co 24%"}, {"frequency_cm-1": 380, "symmetry": "A2u", "allowed_in": "infrared", "gruneisen_parameter": 1.65, "slope_cm-1_per_GPa": 3.4, "kinetic_energy_and_motion": "Al 87%"}], "bulk_modulus_GPa": 185, "percent_change_of_axes_for_1_percent_of_volume": {"a": 0.36, "c": 0.27}}, "ground_state": {"method": "r²SCAN", "program": "dft", "energy_above_hull_meV_per_atom": 0, "magnetic_order": "antiferromagnetic"}, "notes_on_the_results": {"notes": ["If it's really a metal, free electrons largely hide the infrared lines.", "A separate calculation of its harmonic spectrum, by frozen waves, found no imaginary mode at its own wavevectors."]}, "run_times": {"this_property": ["r²SCAN relaxation in a fixed cell, 5 runs (8 atoms, 864 k-points, spin-polarised): from 17 s (2 steps) to 27 s (4 steps) on 16 vCPUs (AMD EPYC), summing to 1.8 min.", "r²SCAN finite-difference Γ-point phonons with their ground state, 3 runs (8 atoms, 864 k-points, spin-polarised): 7.2 to 12 min each on 16 vCPUs, summing to 28 min.", "Together these used 7.9 vCPU-hours."]}}